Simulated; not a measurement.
{"formula": "LaNiC2", "space_group": "Amm2", "property": "relaxed structure and ground state", "method": {"name": "r²SCAN+D4", "program": "dft", "in_general": "The crystal is relaxed with density functional theory in a plane-wave PAW code, using r²SCAN+D4, with spin. That is r²SCAN, a meta-GGA functional, with the D4 correction for dispersion forces. DFT starts from a learned potential's guess (PET-MAD or PET-OMat) where that lies near the starting structure, and from the starting structure too where the guess goes far. A few collinear magnetic orders are tried wherever a moment survives, and the relaxation keeps the starting symmetry unless such an order lowers it. All this is at 0 K, for perfectly ordered crystals, without zero-point energy, spin–orbit coupling or a Hubbard U. D4 adds an attraction between pairs of atoms, whose strength goes by their elements, their numbers of neighbours and their estimated charges, and a term for triples. For many elements the pairs' strength can change abruptly with the number of neighbours, which put steps of up to 40 meV per atom in the energies of their measured crystals as we scaled the cells. Such steps turned up with Be, Na, Mg, K, Ca, Cr, Mn, Fe, Co, Ni, Rb, Sr, Tc, Ru, Pd, In, Sn, Cs, Ba, Eu, Re, Os, Tl and Pb, though seldom with some of them. Smaller ones, of up to about 7 meV per atom, also turned up with some of the other elements, most often Mo and W."}, "notes": ["The dispersion term of r²SCAN+D4 can change abruptly with an atom's number of neighbours. As we scaled measured crystals' cells, this put steps of up to 12 meV per atom in the energies of some with Ni. We didn't check this crystal or its elements' references for such a step. One could make its cell and energy wrong."], "values": {"volume_Å3_per_atom": 13.79, "density_g_per_cm3": 6.67, "formation_energy_eV_per_atom": -0.347, "band_gap_eV": 0.0, "magnetic_order": "none"}, "structure": {"cell": {"a": 3.993, "b": 4.528, "c": 6.101}, "sites": [["La", "2a", 0, 0, 0], ["Ni", "2b", 0.5, 0, 0.3894], ["C", "4e", 0.5, 0.1498, 0.6987]], "relaxed_in": "r²SCAN+D4", "starting_structure": "a calculated one from the Materials Project", "before_relaxation": {"space_group": "Amm2", "cell": {"a": 3.997, "b": 4.539, "c": 6.119}, "sites": [["La", "2a", 0, 0, 0], ["Ni", "2b", 0.5, 0, 0.389], ["C", "4e", 0.5, 0.1496, 0.6991]]}}, "notes_on_the_results": {"notes": ["Relaxed LaNiC₂: space group Amm2, 4 atoms in the primitive cell, 13.79 Å³ per atom, 6.67 g/cm³", "Neighbours: La has 8 C (4 at 2.80 and 4 at 2.82 Å), 6 Ni (4 at 3.09 and 2 at 3.10 Å) and 4 La at 3.80 Å. Ni has 4 C (2 at 1.97 and 2 at 2.01 Å) and 6 La (4 at 3.09 and 2 at 3.10 Å). C has 1 C at 1.36 Å, 2 Ni at 1.97 and 2.01 Å and 4 La (2 at 2.80 and 2 at 2.82 Å). The shortest Ni–Ni distance is 3.80 Å.", "Formation energy: −0.347 eV per atom, from double hcp La (space group P6_3/mmc), ferromagnetic fcc Ni (space group Fm-3m) and graphite (space group P6_3/mmc).", "Magnetism: no moments. No lower state came from starting with parallel or opposed spins. The first, coarse run had moments, which died in the relaxation.", "Band gap (r²SCAN+D4): none, so it is a metal. The density of states at the Fermi level, averaged over about 0.1 eV, is 0.51 per eV per atom."]}, "run_times": {"this_calculation": ["r²SCAN+D4 single point, 9 runs: from 4 s (4 atoms, 576 k-points, light settings) to 13 s (8 atoms, 288 k-points, spin-polarised, light settings) on 4 vCPUs (AMD EPYC), summing to 78 s.", "r²SCAN+D4 relaxation, 2 runs (4 atoms): 8 s (640 k-points, spin-polarised, 5 steps) and 18 s (4,032 k-points, 4 steps) on 16 vCPUs (AMD EPYC).", "r²SCAN+D4 single point with band energies (4 atoms, 810 k-points, bands at 620 k-points): 11 s on 4 vCPUs (AMD EPYC).", "Together these used 13 vCPU-minutes."]}}